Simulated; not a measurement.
{"formula": "Co2Ta9S6", "space_group": "P-62m", "property": "vacancy", "of": {"defect": "Co vacancy", "charge": 0}, "method": {"name": "r²SCAN supercell, relaxed in a fixed cell", "program": "dft", "known_error": "In 25 pure metals the vacancy's energy was 0.3 eV from the measured one on average and up to 1.1 eV off; no alloy or metallic compound was checked, and of magnetic compounds only two oxides, whose O vacancies were 0.3 and 0.9 eV too high."}, "notes": ["It is in an antiferromagnetic supercell of 68 atoms that repeats every 10.8 Å.", "In the compound the chemical potential of Co is at most its element's, and wherever it is lower, the vacancy costs less by as much.", "The values leave out spin–orbit coupling.", "The remaining notes are on the crystal's structure and ground state.", "A measured crystal that otherwise matches it is reported with a distortion to a lower symmetry, which the calculated one lacks.", "r²SCAN can give a metal moments that are too large, or that the real one lacks, and can choose the wrong order."], "caution": "The crystal's structure or ground state is in some doubt; see the notes after the results.", "values": {"formation_energy_with_its_atom_put_in_its_element_eV": 1.63, "the_same_with_no_atom_moved_eV": 2.0, "element_as": "ferromagnetic fcc Co (space group Fm-3m, lower in r²SCAN than its usual form)", "change_of_net_moment_muB": 1.0}, "structure": {"cell": {"a": 10.224, "c": 3.346}, "sites": [["Co", "2c", "1/3", "2/3", 0], ["Ta", "3f", 0.4556, 0, 0], ["Ta", "6k", 0.2002, 0.737, 0.5], ["S", "3f", 0.7037, 0, 0], ["S", "3g", 0.2728, 0, 0.5]], "relaxed_in": "r²SCAN", "starting_structure": "a calculated one from the Materials Project"}, "ground_state": {"method": "r²SCAN", "program": "dft", "energy_above_hull_meV_per_atom": 0, "magnetic_order": "antiferromagnetic"}, "notes_on_the_results": {"notes": ["Relaxing moves the nearest atoms: 6 Ta by 0.08 Å inwards.", "A learned potential (PET-OMat) gave DFT its first guess, and found no other low minimum by pushing the atoms around this vacancy.", "The remaining notes are on the crystal's structure and ground state.", "In its magnetic order, a distortion shifts atoms by up to 0.01 Å, which is averaged out in the structure that is given."]}, "run_times": {"this_property": ["The learned potential PET-OMat, relaxations of a supercell with a vacancy (67 atoms, 1 defect position): 39 s on 16 vCPUs (AMD EPYC).", "r²SCAN relaxation in a fixed cell, 2 runs (16 k-points, spin-polarised): 2.4 min (68 atoms, 5 steps) and 4.0 min (67 atoms, 6 steps) on 16 vCPUs (AMD EPYC).", "r²SCAN single point, 4 runs (spin-polarised): from 53 s (34 atoms, 32 k-points) to 12 min (67 atoms, 144 k-points) on 16 vCPUs (AMD EPYC), summing to 23 min.", "Together these used 7.9 vCPU-hours.", "Its runs, timed or not, include those on the perfect crystal, but not any shared ones behind its element's energy."]}}